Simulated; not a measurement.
{"material": "Ru(0001) on B-ended ZrB₂(0001) (aluminium diboride structure)", "family": "metal films on borides", "design": {"metal": "Ru(0001)", "substrate": "ZrB2(0001):B"}, "interface": "Ru(0001) on B-ended ZrB₂(0001) (aluminium diboride structure)", "metal_structure": "hcp", "model": "A clean film on a clean face, at 0 K. It is strained to a common cell with at least six of its atoms to a layer, and never to a smaller one or a multiple of that, even where the two lattices match, so it usually meets the face at many different sites. The work of adhesion is the work to part them, or twice the metal's surface energy if that is less. The contact angle follows from it by the Young–Dupré equation.", "method": "r²SCAN+rVV10 with PAW at 450 eV, in the DFT code. The learned potential PET-MAD searched for the face's reconstruction and the film's placing, and DFT relaxed the lowest that it found, with the ceramic's lower half held and the film's outer layers rigid. There is no dipole correction. Each material's crystal and surface energy, and an insulator's band edges, were calculated once beforehand, and aren't among this design's timed runs.", "check_against_measurements": {"summary": "The work of adhesion was compared with published wetting, mostly read at second hand (Samsonov 1973, Passerone 2006 and 2007, and others). Nearly all is of liquid drops, whose works were divided by 0.78, the median ratio of the liquids' measured tensions to the calculated surface energies. On 18 pairs, changes were 1.21 J/m² off, against 1.36 for predicting none. All 18 were calculated to wet fully, though 13 were measured at over 90°, perhaps on oxidised faces. Each value is then twice the metal's surface energy, whatever the substrate. With one disputed pair, Cu on TiB₂, the method is no better than predicting no change. The height is unchecked. Those pairs are all on TiB₂, ZrB₂ and HfB₂, so the other borides are unchecked, as are films of Sb, Bi and compounds.", "properties": {"work of adhesion": {"bar": "missed, with an error in a change of 1.21 J/m² where at most 0.45 was allowed, and 55% of signs right where 80% were needed", "least_change_taken_as_resolved": "1.3 J/m²"}}}, "work_of_adhesion_J_per_m2": 5.49, "work_to_part_J_per_m2": 5.49, "work_to_part_before_sides_relax_J_per_m2": 6.04, "work_to_part_by_PET_MAD_J_per_m2": 4.17, "contact_angle_degrees": 46, "metal_surface_energy_J_per_m2": 3.24, "ceramic_surface_energy_mean_of_both_faces_J_per_m2": 4.35, "first_layer_above_highest_ceramic_atom_angstrom": 1.81, "first_layer_to_nearest_ceramic_atom": {"Ru–B": {"least_angstrom": 2.12, "mean_angstrom": 2.18}, "Ru–Zr": {"least_angstrom": 3.3, "mean_angstrom": 3.84}}, "area_angstrom2": 78.0, "film_principal_strains": [-0.0234, -0.0234], "angle_as_laid_between_film_shortest_in_plane_bond_and_face_shortest_repeat_degrees": 13.9, "k_mesh": [3, 3, 1], "structure_relaxed_by_PET_MAD": {"cell_angstrom": [[9.492, 0.0, 0.0], [4.746, 8.22, 0.0], [0.0, 0.0, 28.183]], "elements": ["B", "B", "B", "B", "B", "B", "B", "B", "B", "B", "B", "B", "B", "B", "B", "B", "B", "B", "Zr", "Zr", "Zr", "Zr", "Zr", "Zr", "Zr", "Zr", "Zr", "B", "B", "B", "B", "B", "B", "B", "B", "B", "B", "B", "B", "B", "B", "B", "B", "B", "B", "Zr", "Zr", "Zr", "Zr", "Zr", "Zr", "Zr", "Zr", "Zr", "B", "B", "B", "B", "B", "B", "B", "B", "B", "B", "B", "B", "B", "B", "B", "B", "B", "B", "Zr", "Zr", "Zr", "Zr", "Zr", "Zr", "Zr", "Zr", "Zr", "Ru", "Ru", "Ru", "Ru", "Ru", "Ru", "Ru", "Ru", "Ru", "Ru", "Ru", "Ru", "Ru", "Ru", "Ru", "Ru", "Ru", "Ru", "Ru", "Ru", "Ru", "Ru", "Ru", "Ru", "Ru", "Ru", "Ru", "Ru", "Ru", "Ru", "Ru", "Ru", "Ru", "Ru", "Ru", "Ru", "Ru", "Ru", "Ru", "Ru", "Ru", "Ru", "Ru", "Ru", "Ru", "Ru", "Ru", "Ru", "Ru", "Ru", "Ru", "Ru"], "positions_angstrom": [[4.722, 6.41, 14.394], [1.575, 0.846, 14.327], [3.07, 3.664, 14.275], [7.974, 6.4, 14.264], [4.802, 0.943, 14.262], [6.278, 3.69, 14.257], [11.149, 6.4, 14.308], [7.908, 0.891, 14.335], [9.477, 3.649, 14.122], [6.374, 7.264, 14.256], [3.113, 1.796, 14.252], [4.686, 4.563, 14.257], [9.584, 7.298, 14.266], [6.349, 1.89, 14.325], [7.935, 4.542, 14.433], [12.674, 7.309, 14.131], [9.504, 1.851, 14.362], [10.992, 4.566, 14.325], [4.759, 8.215, 12.502], [1.564, 2.723, 12.503], [3.156, 5.48, 12.484], [7.928, 8.21, 12.528], [4.732, 2.752, 12.527], [6.331, 5.48, 12.51], [11.098, 8.24, 12.504], [7.902, 2.747, 12.503], [9.506, 5.483, 12.486], [4.75, 6.393, 10.749], [1.588, 0.909, 10.741], [3.163, 3.65, 10.738], [7.912, 6.397, 10.739], [4.748, 0.917, 10.74], [6.324, 3.655, 10.739], [11.078, 6.4, 10.737], [7.914, 0.915, 10.741], [9.492, 3.653, 10.726], [6.336, 7.306, 10.74], [3.165, 1.823, 10.74], [4.748, 4.564, 10.739], [9.496, 7.311, 10.738], [6.325, 1.832, 10.741], [7.91, 4.567, 10.751], [12.659, 7.309, 10.728], [9.491, 1.826, 10.743], [11.073, 4.561, 10.738], [0.0, 0.0, 8.962], [1.582, 2.74, 8.962], [3.164, 5.48, 8.962], [3.164, 0.0, 8.962], [4.746, 2.74, 8.962], [6.328, 5.48, 8.962], [6.328, 0.0, 8.962], [7.91, 2.74, 8.962], [9.492, 5.48, 8.962], [4.746, 6.394, 7.189], [1.582, 0.914, 7.189], [3.164, 3.654, 7.189], [7.91, 6.394, 7.189], [4.746, 0.914, 7.189], [6.328, 3.654, 7.189], [11.074, 6.394, 7.189], [7.91, 0.914, 7.189], [9.492, 3.654, 7.189], [6.327, 7.307, 7.189], [3.163, 1.826, 7.189], [4.745, 4.566, 7.189], [9.491, 7.307, 7.189], [6.327, 1.826, 7.189], [7.909, 4.566, 7.189], [12.655, 7.307, 7.189], [9.491, 1.826, 7.189], [11.073, 4.566, 7.189], [9.492, 0.0, 5.5], [11.074, 2.74, 5.5], [12.655, 5.48, 5.5], [3.164, 0.0, 5.5], [4.746, 2.74, 5.5], [6.328, 5.48, 5.5], [6.328, 0.0, 5.5], [7.91, 2.74, 5.5], [9.492, 5.48, 5.5], [1.766, 2.003, 16.207], [4.409, 2.721, 15.717], [5.031, 5.18, 16.34], [5.738, 7.676, 16.269], [6.9, 3.272, 16.268], [7.584, 5.792, 16.336], [8.236, 8.244, 15.715], [9.436, 3.886, 16.235], [10.144, 6.43, 16.293], [10.861, 8.949, 16.202], [12.0, 4.523, 16.299], [12.697, 7.07, 16.252], [8.68, 1.358, 16.36], [6.887, 8.765, 18.323], [4.65, 1.16, 18.303], [5.405, 3.66, 18.37], [6.137, 6.234, 18.419], [7.205, 1.781, 18.408], [7.974, 4.313, 18.407], [8.679, 6.87, 18.4], [9.799, 2.435, 18.402], [10.515, 4.942, 18.396], [11.234, 7.474, 18.377], [2.88, 3.042, 18.374], [3.582, 5.59, 18.403], [13.789, 8.106, 18.415], [1.753, 2.001, 20.556], [4.308, 2.633, 20.556], [5.038, 5.162, 20.556], [5.768, 7.692, 20.556], [6.864, 3.265, 20.556], [7.594, 5.795, 20.556], [8.324, 8.324, 20.556], [9.419, 3.898, 20.556], [10.149, 6.427, 20.556], [10.88, 8.956, 20.556], [11.975, 4.53, 20.556], [12.705, 7.059, 20.556], [8.689, 1.368, 20.556], [6.864, 8.745, 22.683], [4.673, 1.158, 22.683], [5.404, 3.687, 22.683], [6.134, 6.216, 22.683], [7.229, 1.79, 22.683], [7.959, 4.319, 22.683], [8.689, 6.848, 22.683], [9.784, 2.422, 22.683], [10.514, 4.952, 22.683], [11.245, 7.481, 22.683], [2.848, 3.055, 22.683], [3.578, 5.584, 22.683], [13.8, 8.113, 22.683]]}, "structure_relaxed_by_DFT": {"cell_angstrom": [[9.492, 0.0, 0.0], [4.746, 8.22, 0.0], [0.0, 0.0, 28.183]], "elements": ["B", "B", "B", "B", "B", "B", "B", "B", "B", "B", "B", "B", "B", "B", "B", "B", "B", "B", "Zr", "Zr", "Zr", "Zr", "Zr", "Zr", "Zr", "Zr", "Zr", "B", "B", "B", "B", "B", "B", "B", "B", "B", "B", "B", "B", "B", "B", "B", "B", "B", "B", "Zr", "Zr", "Zr", "Zr", "Zr", "Zr", "Zr", "Zr", "Zr", "B", "B", "B", "B", "B", "B", "B", "B", "B", "B", "B", "B", "B", "B", "B", "B", "B", "B", "Zr", "Zr", "Zr", "Zr", "Zr", "Zr", "Zr", "Zr", "Zr", "Ru", "Ru", "Ru", "Ru", "Ru", "Ru", "Ru", "Ru", "Ru", "Ru", "Ru", "Ru", "Ru", "Ru", "Ru", "Ru", "Ru", "Ru", "Ru", "Ru", "Ru", "Ru", "Ru", "Ru", "Ru", "Ru", "Ru", "Ru", "Ru", "Ru", "Ru", "Ru", "Ru", "Ru", "Ru", "Ru", "Ru", "Ru", "Ru", "Ru", "Ru", "Ru", "Ru", "Ru", "Ru", "Ru", "Ru", "Ru", "Ru", "Ru", "Ru", "Ru"], "positions_angstrom": [[4.727, 6.406, 14.358], [1.567, 0.852, 14.287], [3.1, 3.658, 14.253], [7.961, 6.409, 14.234], [4.776, 0.956, 14.269], [6.301, 3.685, 14.21], [11.136, 6.399, 14.281], [7.915, 0.908, 14.268], [9.484, 3.648, 14.12], [6.365, 7.271, 14.219], [3.13, 1.788, 14.26], [4.702, 4.551, 14.227], [9.559, 7.312, 14.252], [6.349, 1.89, 14.283], [7.93, 4.547, 14.363], [12.67, 7.313, 14.125], [9.496, 1.836, 14.284], [11.015, 4.572, 14.283], [4.757, 8.213, 12.504], [1.575, 2.72, 12.511], [3.157, 5.478, 12.497], [7.924, 8.216, 12.519], [4.733, 2.747, 12.52], [6.332, 5.48, 12.511], [11.082, 8.242, 12.518], [7.901, 2.747, 12.501], [9.501, 5.484, 12.497], [4.746, 6.391, 10.738], [1.586, 0.911, 10.736], [3.165, 3.65, 10.731], [7.91, 6.398, 10.731], [4.745, 0.915, 10.732], [6.324, 3.654, 10.735], [11.074, 6.4, 10.738], [7.913, 0.912, 10.733], [9.493, 3.653, 10.727], [6.333, 7.306, 10.736], [3.166, 1.826, 10.732], [4.747, 4.564, 10.731], [9.492, 7.311, 10.731], [6.325, 1.83, 10.736], [7.911, 4.57, 10.737], [12.656, 7.308, 10.728], [9.49, 1.827, 10.734], [11.074, 4.562, 10.738], [0.0, 0.0, 8.962], [1.582, 2.74, 8.962], [3.164, 5.48, 8.962], [3.164, 0.0, 8.962], [4.746, 2.74, 8.962], [6.328, 5.48, 8.962], [6.328, 0.0, 8.962], [7.91, 2.74, 8.962], [9.492, 5.48, 8.962], [4.746, 6.394, 7.189], [1.582, 0.914, 7.189], [3.164, 3.654, 7.189], [7.91, 6.394, 7.189], [4.746, 0.914, 7.189], [6.328, 3.654, 7.189], [11.074, 6.394, 7.189], [7.91, 0.914, 7.189], [9.492, 3.654, 7.189], [6.327, 7.307, 7.189], [3.163, 1.826, 7.189], [4.745, 4.566, 7.189], [9.491, 7.307, 7.189], [6.327, 1.826, 7.189], [7.909, 4.566, 7.189], [12.655, 7.307, 7.189], [9.491, 1.826, 7.189], [11.073, 4.566, 7.189], [9.492, 0.0, 5.5], [11.074, 2.74, 5.5], [12.655, 5.48, 5.5], [3.164, 0.0, 5.5], [4.746, 2.74, 5.5], [6.328, 5.48, 5.5], [6.328, 0.0, 5.5], [7.91, 2.74, 5.5], [9.492, 5.48, 5.5], [1.737, 2.014, 16.161], [4.372, 2.736, 15.797], [5.017, 5.184, 16.307], [5.729, 7.672, 16.231], [6.9, 3.275, 16.225], [7.583, 5.781, 16.294], [8.253, 8.232, 15.801], [9.422, 3.892, 16.221], [10.143, 6.423, 16.266], [10.887, 8.938, 16.16], [11.986, 4.529, 16.273], [12.69, 7.059, 16.241], [8.675, 1.354, 16.307], [6.87, 8.767, 18.294], [4.652, 1.154, 18.266], [5.402, 3.658, 18.337], [6.125, 6.235, 18.375], [7.2, 1.776, 18.352], [7.958, 4.312, 18.374], [8.662, 6.868, 18.354], [9.795, 2.434, 18.36], [10.507, 4.947, 18.367], [11.224, 7.478, 18.351], [2.872, 3.045, 18.331], [3.579, 5.587, 18.381], [13.79, 8.108, 18.387], [1.745, 2.002, 20.489], [4.3, 2.634, 20.489], [5.03, 5.164, 20.489], [5.76, 7.693, 20.489], [6.856, 3.267, 20.489], [7.586, 5.796, 20.489], [8.316, 8.325, 20.489], [9.411, 3.899, 20.489], [10.141, 6.428, 20.489], [10.872, 8.958, 20.489], [11.967, 4.531, 20.489], [12.697, 7.06, 20.489], [8.681, 1.37, 20.489], [6.856, 8.747, 22.617], [4.665, 1.159, 22.617], [5.396, 3.688, 22.617], [6.126, 6.218, 22.617], [7.221, 1.791, 22.617], [7.951, 4.32, 22.617], [8.681, 6.85, 22.617], [9.776, 2.424, 22.617], [10.506, 4.953, 22.617], [11.237, 7.482, 22.617], [2.84, 3.056, 22.617], [3.57, 5.585, 22.617], [13.792, 8.114, 22.617]]}, "run_times": ["search of a film's placings with PET-MAD (133 atoms): 77 s on 16 vCPUs (AMD EPYC).", "r²SCAN+rVV10 relaxation of a slab, 5 runs (52 to 133 atoms): 31 to 349 s each on 16 vCPUs (AMD EPYC, Intel Xeon)."]}